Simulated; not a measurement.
{"formula": "Ce6Mg23Sb", "space_group": "Fm-3m", "property": "Bader charges", "method": {"name": "r²SCAN, with Bader's analysis of the density", "program": "our DFT code", "known_error": "In our tests on over 100 crystals, our DFT code's and VASP's mean charges of an element differed by 0.01 e in the median, and by about 0.3 e at most, in perchlorates, where our DFT code's match a calculation with all the electrons."}, "notes": ["Sites are numbered by element in the order of the structure's list, and are given only where an element's atoms differ by 0.05 e or more.", "A Bader charge is not an oxidation state: in a salt it's usually smaller, and in an alloy it also counts how the atoms share the space.", "Our own script averages the atoms' charges, and gives any maximum of the density on a bond between two like atoms of a non-metal or metalloid to those atoms.", "Electrons between the atoms, as in an electride, count as an atom's unless the density has a maximum there.", "The values leave out spin–orbit coupling.", "The remaining notes are on the crystal's structure and ground state.", "r²SCAN leaves the 4f electron of trivalent Ce at the Fermi level, which can make an insulator a metal. A partly filled 4f shell has several states in r²SCAN, and a calculation can end in one that is up to 0.1 eV per atom above the lowest.", "r²SCAN can give a metal moments that are too large, or that the real one lacks, and can choose the wrong order."], "caution": "The crystal's structure or ground state is in some doubt; see the notes after the results.", "values": {"mean_charges_e": {"Ce": 1.05, "Mg": -0.2, "Sb": -1.71}, "charges_of_unlike_sites_e": {"Mg1": 0.58, "Mg2": 0.14, "Mg3": -0.02, "Mg4": -0.73}, "mean_basin_volumes_Å3": {"Ce": 28.8, "Mg": 24.7, "Sb": 41.5}}, "structure": {"cell": {"a": 14.627}, "sites": [["Ce", "24e", 0.284, 0, 0], ["Mg", "4a", 0, 0, 0], ["Mg", "24d", 0, 0.25, 0.25], ["Mg", "32f", 0.1232, 0.1232, 0.1232], ["Mg", "32f", 0.3291, 0.3291, 0.3291], ["Sb", "4b", 0.5, 0.5, 0.5]], "relaxed_in": "r²SCAN", "starting_structure": "a measured one from the Crystallography Open Database"}, "ground_state": {"method": "r²SCAN", "program": "our DFT code", "energy_above_hull_meV_per_atom": 0, "magnetic_order": "ferrimagnetic", "kind_of_order_is_decided_in_this_method": false}, "notes_on_the_results": {"notes": ["The remaining notes are on the crystal's structure and ground state.", "The magnetic order is undecided, since the lowest states are too close to rank with confidence.", "A further run with spin–orbit coupling ended with markedly other moments than the ground state's, which may or may not be the coupling's doing."]}, "run_times": {"this_property": ["Our DFT code, r²SCAN single point with Bader charges (30 atoms, 5×5×5 k-mesh, spin-polarised): 2.1 min on 16 vCPUs (AMD EPYC)."]}}